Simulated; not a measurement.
{"material": "amorphous Si₃₆H₂₇B₂₁N₁₆ at 2.413 g/cm³", "nominal_atomic_percent": {"B": 21.0, "H": 27.0, "N": 16.0, "Si": 36.0}, "how_its_cells_were_made": "Learned potentials (NEPs) cooled 6 melts of about 123 atoms (starting temperature 2800 to 3200 K) at 6.6 to 98 K/ps, at the stated density. Of several coolings of each, the amorphous one of lowest energy was annealed by the learned potential PET-MAD. The amorphous ones were 6 from NEP89. VASP, in r²SCAN+rVV10 without spin, then relaxed each glass's atoms at 0 K. Springs hindered gas molecules from forming while it was hot. The density is an input. So fast a quench leaves far more dangling bonds than a real film has, and the composition may really crystallise or unmix.", "cell": "Number 2 of 6. One cell's values scatter about the glass's.", "atoms_in_the_cell": {"B": 26, "H": 33, "N": 19, "Si": 44}, "structure": {"method": "A learned potential's quench, last relaxed in r²SCAN+rVV10 by our DFT code.", "cubic_cell_side_angstrom": 10.772, "positions_angstrom": {"B": [[2.98, 0.85, 7.84], [9.76, 7.24, 5.03], [4.29, 8.51, 4.15], [1.38, 8.86, 5.62], [7.11, 4.9, 5.11], [8.46, 5.87, 7.37], [1.14, 9.13, 7.43], [9.74, 3.54, 8.25], [10.54, 8.03, 8.22], [4.11, 8.82, 5.79], [8.57, 4.77, 6.0], [6.15, 8.58, 8.56], [9.16, 5.13, 8.75], [8.26, 4.12, 7.59], [9.47, 3.33, 6.51], [4.28, 0.37, 1.56], [2.74, 7.98, 5.01], [0.31, 3.82, 7.16], [0.47, 5.54, 6.92], [9.72, 6.52, 1.87], [0.17, 8.27, 4.56], [1.86, 2.19, 8.35], [10.09, 6.39, 7.89], [9.72, 6.09, 6.21], [0.06, 4.91, 8.49], [10.39, 4.58, 5.71]], "H": [[2.27, 5.06, 3.57], [6.06, 7.0, 5.97], [6.12, 10.35, 2.52], [6.81, 6.0, 9.53], [2.08, 1.78, 0.65], [5.13, 3.01, 6.43], [1.54, 2.51, 9.45], [7.39, 2.09, 6.0], [7.55, 6.62, 7.43], [7.21, 3.62, 7.86], [1.54, 6.02, 6.66], [4.95, 3.31, 8.59], [3.22, 3.71, 0.91], [3.14, 2.09, 8.42], [5.94, 1.69, 9.06], [9.17, 4.18, 3.62], [5.12, 7.72, 3.82], [9.8, 2.63, 9.05], [8.79, 5.32, 9.89], [2.85, 9.44, 10.16], [7.07, 7.86, 8.87], [8.03, 3.3, 10.33], [1.92, 3.38, 2.46], [2.53, 7.06, 4.28], [0.15, 4.41, 4.65], [6.68, 3.87, 4.64], [0.1, 7.0, 4.3], [5.76, 8.23, 1.1], [3.23, 5.64, 5.96], [9.6, 8.8, 8.49], [5.67, 6.52, 1.84], [3.59, 6.59, 2.65], [7.42, 2.78, 3.24]], "N": [[4.23, 1.66, 2.21], [4.86, 5.79, 7.86], [0.62, 1.59, 4.85], [5.42, 1.11, 4.61], [4.73, 0.24, 0.2], [6.31, 5.26, 10.01], [2.78, 0.21, 3.91], [1.49, 2.94, 7.16], [4.85, 8.3, 9.34], [5.61, 3.03, 0.38], [4.07, 0.06, 8.38], [4.81, 4.32, 2.88], [7.43, 0.96, 0.19], [3.13, 2.87, 4.59], [4.04, 5.4, 5.38], [6.57, 10.07, 8.81], [6.97, 6.04, 4.05], [7.39, 4.6, 1.77], [2.9, 0.92, 6.4]], "Si": [[1.97, 2.22, 5.72], [10.22, 8.71, 6.38], [8.03, 7.38, 4.18], [2.98, 6.8, 1.34], [4.95, 4.68, 9.16], [3.08, 5.44, 10.27], [5.94, 1.83, 6.09], [9.69, 1.74, 5.27], [1.07, 0.7, 3.44], [8.83, 8.37, 2.25], [4.43, 3.25, 1.59], [0.69, 6.4, 1.0], [5.89, 1.46, 10.62], [7.37, 9.38, 5.28], [6.66, 0.15, 3.78], [4.21, 9.82, 9.78], [8.99, 10.59, 6.37], [0.12, 9.37, 2.92], [5.49, 5.5, 6.28], [8.97, 7.17, 0.19], [2.75, 8.09, 7.08], [0.98, 0.08, 8.48], [7.14, 8.55, 0.62], [3.88, 6.98, 8.7], [9.75, 9.97, 0.63], [0.26, 8.04, 10.1], [0.87, 4.68, 10.24], [7.82, 10.3, 10.01], [9.06, 4.73, 2.26], [3.56, 9.73, 2.8], [5.68, 0.46, 7.96], [6.18, 5.43, 2.67], [2.86, 10.24, 5.54], [5.83, 8.39, 6.58], [3.96, 1.55, 3.89], [1.24, 2.26, 1.78], [1.11, 10.18, 10.69], [3.53, 4.47, 4.07], [8.36, 1.64, 3.32], [7.0, 4.09, 0.22], [9.42, 0.59, 8.55], [1.93, 8.84, 1.53], [10.23, 3.25, 0.8], [8.89, 1.33, 1.06]]}}, "density": {"method": "It's an input.", "g_per_cm3": 2.41}, "pressure": {"method": "The static pressure at that density, in r²SCAN+rVV10 by our DFT code.", "known_error": "It was within 1.5 GPa of VASP's in 19 films. It depends on the quench, and isn't a prediction of a deposited film's stress.", "gpa": 9.0}, "thermal_conductivity": {"method": "Calculated by the harmonic theory of Allen and Feldman, in r²SCAN+rVV10 without spin, by our plane-wave PAW DFT code. That relaxed the cell's atoms again at its volume, to 0.003 eV/Å, and found its force constants by perturbation theory, at 500 eV and the k-point (¼, ¼, ¼). They were interpolated to 4×4×4 wavevectors. The long-ranged forces of the Born charges are left out in this cell, where the filled and empty levels at that k-point, which may be a defect's, lie within 0.5 eV, and the levels there are smeared by 0.05 eV. A mode's diffusivity sums its couplings to the others by the heat flux, and we gave that sum's delta function a Gaussian's standard deviation of 1.6 meV, which is four spacings of the lower half of the modes. The modes have Bose–Einstein statistics, and the structure is frozen at every temperature. Anharmonicity, the long free paths of sound waves, any electrons' heat and a film's interfaces are left out.", "known_error": "It failed its check, and can read far too low. For 17 films of silicon nitride, silicon and carbon at room temperature, it gave a median 0.7 of the measured value, and 0.4 to 1.0 for eight in ten. It told them apart no better than one constant does. Hydrogenated silicon came out at a third of the measured value, and a bulk diamond-like carbon at under a tenth. Three carbon films read 0.8 to 1.5 at room temperature, and 0.4 to 0.9 at 100 K.", "at_300_k_w_per_m_k": 0.726, "along_x_y_and_z_at_300_k_w_per_m_k": [0.722, 0.675, 0.781], "by_temperature_w_per_m_k": {"100 K": 0.361, "150 K": 0.51, "200 K": 0.609, "250 K": 0.677, "300 K": 0.726, "400 K": 0.788, "500 K": 0.823, "600 K": 0.845}}, "run_times": ["r²SCAN+rVV10 relaxation, perturbation theory and Allen–Feldman sums in our DFT code (122 atoms): 632 s on 16 vCPUs (AMD EPYC)."]}